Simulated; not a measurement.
{"formula": "SrCa2Sn9", "space_group": "P4/mmm", "property": "core-level shift in X-ray photoemission", "of": {"line": "Sr 3d", "reference": "strontium, in space group 225"}, "method": {"name": "r²SCAN without spin–orbit coupling, with a core electron lifted to the Fermi level on one atom in a supercell of 48 atoms, and the valence electrons relaxed (ΔSCF). Our own script subtracts the reference crystal's result", "program": "VASP 6.6.1", "known_error": "In our tests on 43 lines of metals it missed the measured shifts by 0.3 eV on average, and Pd's and Pt's in intermetallics were about 0.6 too high."}, "notes": ["A positive shift is a higher binding energy than the reference's. The initial-state part is from the level's depth in the ground state, and the screening part is positive where the hole is screened less well than in the reference. Satellites, vibrations and surfaces are left out.", "The level's depth is from the crystal's own cell, and the screening part from two runs of the supercell with the same settings, with the hole and without. There the hole's atom is a species of its own, and the others may have softer PAW files.", "The reference was calculated at its measured structure.", "The remaining notes are on the crystal's structure and ground state.", "r²SCAN puts grey tin, the reference for Sn, about 0.1 eV per atom too far below white tin, the metal (against the real difference in Mehl et al., arXiv:2010.07168). So a metal's formation energy can be about 0.1 eV too high for each Sn atom, as our fit to measured intermetallics also finds, with a wide scatter. That changes its energy above the hull only where elemental Sn is a competing phase."], "values": {"binding_energy_from_the_fermi_level_eV": 132.9, "binding_energy_shift_eV": -1.3, "initial_state_part_eV": -1.4, "screening_part_eV": 0.1, "counted_from": "the Fermi level", "reference_counted_from": "the Fermi level"}, "structure": {"cell": {"a": 4.785, "c": 14.274}, "sites": [["Sr", "1a", 0, 0, 0], ["Ca", "2g", 0, 0, 0.3357], ["Sn", "1c", 0.5, 0.5, 0], ["Sn", "2e", 0, 0.5, 0.5], ["Sn", "2h", 0.5, 0.5, 0.3356], ["Sn", "4i", 0, 0.5, 0.1719]], "relaxed_in": "r²SCAN", "starting_structure": "a calculated one from the Alexandria database"}, "ground_state": {"method": "r²SCAN", "program": "our DFT code", "energy_above_hull_meV_per_atom": 65, "magnetic_order": "none"}, "run_times": {"this_property": ["VASP, r²SCAN ground state with its core levels, 2 runs: 19 s (1 atom, 16×16×16 k-mesh) and 4.4 min (12 atoms, 288 k-points) on 16 vCPUs (AMD EPYC).", "VASP, r²SCAN ΔSCF core-level binding energy from a ground state and a core-hole run, 2 runs: 8.5 min (48 atoms, 36 k-points) and 13 min (27 atoms, 16 k-points) on 16 vCPUs.", "Together these used 7.0 vCPU-hours.", "Its runs, timed or not, include those on its reference."]}}